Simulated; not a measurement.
{"material": "PtTe₂ on WTeS", "family": "stacked monolayers of transition-metal dichalcogenides", "design": {"first": "WTeS", "second": "PtTe2"}, "what": "The band offsets of one monolayer on another. The barrier for an electron is the second sheet's conduction edge less the first's, and for a hole the first's valence edge less the second's. Where a sheet's two faces are of different elements, the one named last faces the other sheet. A polar sheet's free structure may be given either way up. No sheet's stability was tested. Structures are Cartesian, in Å.", "method": "Each free sheet is relaxed in r²SCAN+rVV10 within its structure type, after a rough relaxation in PBEsol. Its band edges against the vacuum are HSE06's, with r²SCAN's shift by spin–orbit coupling. A slightly strained common cell, relaxed in r²SCAN+rVV10, adds the dipole that joining makes. It stands for a twisted or incommensurate stack, on which the spacing and binding depend. The sheets' mixing of states and screening of each other are left out, as are excitons, and an alloy is one ordered cell. All is in VASP, without spin polarisation.", "check_against_measurements": {"summary": "Five measured barriers for electrons, all between dichalcogenides of Mo, W or Pt, were missed by 0.07 eV on average, and the difference between two that share a sheet by 0.13 eV, against 0.29 for predicting no change. Three are differences of excitons' energies that neglect their binding, so are probably too small (Baranowski 2017, Catanzaro 2023, Zhao 2024), one is converted from a valence offset (Li 2021, with Goryca 2019's gaps), and the only one from tunnelling spectra was missed by 0.26 eV (Zhang 2025). No polar sheet, no sheet of Zr, Hf or Pd, and no gap or binding energy was checked.", "properties": {"barrier for electrons": {"bar": "missed, with only five measured junctions and four independent changes, where it asks for six of each (their error in a change was 0.13 eV, against 0.29 for predicting none)", "least_change_taken_as_resolved": "0.3 eV"}}, "failed": {"barrier for holes": "an error in a change of 1.12 eV, against a bar of 0.35 and 1.07 for predicting no change, mostly through three doubtful measurements among nine"}}, "first": {"name": "WTeS", "formula": "WTeS", "structure_type": "trigonal prisms, like MoS₂", "edges_against_the_facing_vacuum_eV": {"r2SCAN": {"valence": -5.868, "conduction": -4.512}, "HSE06": {"valence": -6.12, "conduction": -4.383}, "HSE06_with_spin_orbit_shift": {"valence": -6.078, "conduction": -4.428}}, "edges_in_this_cell's_zone": ["0.06 Å⁻¹ from Γ", "K"], "gap_eV": 1.649, "least_direct_gap_eV": 1.746, "vacuum_rise_from_far_to_facing_side_eV": 1.481, "before_relaxing": {"symbols": ["S", "W", "Te"], "cell": [[3.1702, 0.0, 0.0], [-1.5851, 2.745474, 0.0], [0.0, 0.0, 17.635568]], "positions": [[0.0, 1.830316, 7.0], [0.0, 0.0, 8.583144], [0.0, 1.830316, 10.635568]]}, "relaxed": {"symbols": ["S", "W", "Te"], "cell": [[3.349885, 0.0, 0.0], [-1.674943, 2.901086, 0.0], [0.0, 0.0, 17.371237]], "positions": [[-0.0, 1.934057, 7.0], [-0.0, 0.0, 8.476005], [-0.0, 1.934057, 10.371237]]}}, "second": {"name": "PtTe2", "formula": "PtTe2", "structure_type": "octahedra, like CdI₂", "edges_against_the_facing_vacuum_eV": {"r2SCAN": {"valence": -4.886, "conduction": -4.085}, "HSE06": {"valence": -4.987, "conduction": -3.945}, "HSE06_with_spin_orbit_shift": {"valence": -4.587, "conduction": -3.94}}, "edges_in_this_cell's_zone": ["Γ", "0.79 Å⁻¹ from Γ"], "gap_eV": 0.646, "least_direct_gap_eV": 1.376, "vacuum_rise_from_far_to_facing_side_eV": 0.0, "before_relaxing": {"symbols": ["Te", "Pt", "Te"], "cell": [[3.9182, 0.0, 0.0], [-1.9591, 3.393261, 0.0], [0.0, 0.0, 17.092035]], "positions": [[0.0, 2.262174, 7.0], [0.0, 0.0, 8.546017], [1.9591, 1.131087, 10.092035]]}, "relaxed": {"symbols": ["Te", "Pt", "Te"], "cell": [[3.96068, 0.0, 0.0], [-1.98034, 3.43005, 0.0], [0.0, 0.0, 16.809308]], "positions": [[-0.0, 2.2867, 7.0], [-0.0, 0.0, 8.404654], [1.98034, 1.14335, 9.809308]]}}, "alignment": "type II, with electrons in WTeS and holes in PtTe₂, 0.29 eV apart", "barriers_from_first_into_second_eV": {"electron": 0.352, "hole": -1.355}, "stack": {"principal_strains": [[0.012, 0.012], [-0.0116, -0.0116]], "spacing_A": 3.531, "rigid_binding_meV_per_A2": 16.28, "rise_of_second_sheet_by_the_dipole_eV": -0.136, "before_relaxing": {"symbols": ["S", "W", "Te", "S", "W", "Te", "S", "W", "Te", "S", "W", "Te", "Te", "Pt", "Te", "Te", "Pt", "Te", "Te", "Pt", "Te"], "cell": [[6.780409, 0.0, 0.0], [-3.390204, 5.872007, 0.0], [0.0, 0.0, 23.672545]], "positions": [[0.0, 1.957335, 10.371237], [0.0, 0.0, 8.895232], [0.0, 1.957335, 7.0], [-1.695102, 4.893339, 10.371237], [-1.695102, 2.936003, 8.895232], [-1.695102, 4.893339, 7.0], [3.390205, 1.957335, 10.371237], [3.390204, 0.0, 8.895232], [3.390205, 1.957335, 7.0], [1.695102, 4.893339, 10.371237], [1.695102, 2.936003, 8.895232], [1.695102, 4.893339, 7.0], [2.570136, 0.17, 16.672545], [3.700204, 2.127336, 15.267891], [1.440068, 2.127336, 13.863237], [-0.820068, 2.127336, 16.672545], [0.31, 4.084671, 15.267891], [-1.950136, 4.084671, 13.863237], [2.570136, 4.084671, 16.672545], [0.31, 0.17, 15.267891], [4.830272, 0.17, 13.863237]]}, "relaxed": {"symbols": ["S", "W", "Te", "S", "W", "Te", "S", "W", "Te", "S", "W", "Te", "Te", "Pt", "Te", "Te", "Pt", "Te", "Te", "Pt", "Te"], "cell": [[6.780409, 0.0, 0.0], [-3.390204, 5.872007, 0.0], [0.0, 0.0, 23.729871]], "positions": [[-0.003553, 1.95749, 10.343015], [-0.000691, 0.000249, 8.879009], [-0.000219, 1.957281, 7.000906], [-1.692994, 4.898825, 10.334639], [5.084735, 2.936945, 8.879376], [-1.694907, 4.893702, 7.0], [3.391577, 1.957997, 10.348011], [3.391883, 0.001162, 8.878864], [3.390542, 1.957392, 7.001365], [1.696029, 4.887548, 10.339723], [1.69527, 2.93393, 8.879279], [1.695284, 4.893019, 7.000473], [2.568635, 0.167642, 16.729871], [3.699486, 2.126913, 15.306642], [1.446417, 2.128203, 13.869142], [-0.818162, 2.127423, 16.728711], [0.310078, 4.084343, 15.298637], [-1.953743, 4.075607, 13.8763], [2.569128, 4.086732, 16.729489], [0.309839, 0.170441, 15.297286], [4.827002, 0.177879, 13.871608]]}}, "run_times": ["r²SCAN+rVV10 relaxation of a free sheet in VASP, on 10×10 k-points (3 atoms): 247 s on 16 vCPUs (Intel Xeon).", "r²SCAN and HSE06 bands of a free sheet in VASP, on 18×18 k-points (3 atoms): 421 s on 16 vCPUs (AMD EPYC).", "r²SCAN bands of a free sheet with spin–orbit coupling in VASP, on 36×36 k-points (3 atoms): 406 s on 16 vCPUs (Intel Xeon).", "r²SCAN+rVV10 relaxation of a free sheet in VASP, on 8×8 k-points (3 atoms): 242 s on 16 vCPUs (AMD EPYC).", "r²SCAN and HSE06 bands of a free sheet in VASP, on 12×12 k-points (3 atoms): 158 s on 16 vCPUs (Intel Xeon).", "r²SCAN bands of a free sheet with spin–orbit coupling in VASP, on 24×24 k-points (3 atoms): 163 s on 16 vCPUs (Intel Xeon).", "r²SCAN+rVV10 search for the stack's spacing in VASP, on 3×3 k-points (21 atoms): 329 s on 16 vCPUs (AMD EPYC).", "r²SCAN+rVV10 relaxation of the stack in VASP, on 3×3 k-points (21 atoms): 587 s on 16 vCPUs (AMD EPYC).", "r²SCAN+rVV10 energy and dipole of the stack in VASP, on 3×3 k-points (21 atoms): 188 s on 16 vCPUs (AMD EPYC).", "r²SCAN+rVV10 energy and dipole of the stack's lower sheet in VASP, on 3×3 k-points (12 atoms): 154 s on 16 vCPUs (AMD EPYC).", "r²SCAN+rVV10 energy and dipole of the stack's upper sheet in VASP, on 3×3 k-points (9 atoms): 135 s on 16 vCPUs (AMD EPYC)."]}